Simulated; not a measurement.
{"series": "Mo through openings in graphene", "what_changes": "the opening", "about": "These values are gathered from the members' own records, and the series may have further members that aren't given here. A pair of members is compared in the methods that have both. The methods disagree on it if two put it in opposite orders, each by more than any stated margin, and it's otherwise too close to tell if one is within that margin. Signs are counted likewise. A percentage is null where the mean size is within the margin. Agreement between methods doesn't show that they're right.", "quantities": [{"quantity": "the barrier for one neutral atom to pass through, from where it lands on the upper face (0 where it falls into the opening; a low one can hide a deep trap, as it leaves out the energy to get away), in eV"}, {"quantity": "the atom's binding energy in the deepest minimum that was found at the opening with the sheet's atoms in their places, from the free atom (positive where it binds), in eV", "methods_and_checks": ["Plane-wave PAW DFT in our DFT code, on a neutral, free-standing sheet. r²SCAN+rVV10 (in TaS₂ and NbS₂, rev-vdW-DF2) relaxed the minima and paths, which the learned potential PET-MAD-S 1.6 proposed, and the other functionals are single points at its structures. The barriers are unchecked, as we found no measured one for a metal's passage through a known opening. Against related measurements, mostly on supported sheets or bulk crystals, r²SCAN+rVV10 missed two of our marks. Taking a top under the free atom's energy plus 0.3 eV as passable, it gave 4 of 5 reported outcomes (3 of them inferred with DFT's help), but not the only one that was blocked, Au at bilayer silica. For K on graphene it gave a binding 46% (0.46 eV) stronger, and a height just over 7% lower, than those on graphite, against marks of 25% and 7%. It met our marks on 6 bond lengths in graphene's holes (1.2% off on average; 4 are EXAFS fits of N-doped carbon powders) and on adatoms' sites and magnetism (5 of 6 right, but not Co's site). The search can miss a lower path or minimum. A second one, with other random starts and twice the effort, moved 5 of 58 random cases' barriers by over 0.1 eV: one down by 0.4 eV (53%), and four up by 8 to 14%. Another learned potential led DFT to a barrier over 0.1 eV lower in 2 of 27 (by 4 to 5%), and to such a deeper minimum in 1 of 28 (by 7% of its binding). Cells about twice as large moved 10 barriers by 0.05 eV on average (1.5% of their mean, but 45% of the smallest), and their binding energies by up to 7%, though the cases that depend most on the k-mesh weren't among them. In 4 cases VASP, on the same structures, differed by up to 0.02 eV in the barrier (at most 8%) and up to 0.13 eV in the binding energy (29% of that one)."], "members": [{"member": "a 21.8° tilt boundary of pentagons and heptagons", "r²SCAN+rVV10": 0.64, "HSE06+rVV10": 0.69, "rev-vdW-DF2": 0.82, "RPBE": 0.18}, {"member": "a Stone–Wales defect", "note": "In its deepest minimum the guest has opened a bond of the sheet, and pushed one C 1.9 Å from its site. That minimum still counts, as each atom keeps at least half of its bonds.", "r²SCAN+rVV10": 1.6, "HSE06+rVV10": 1.31, "rev-vdW-DF2": 2.34, "RPBE": 1.36}, {"member": "no defect", "r²SCAN+rVV10": 0.3, "HSE06+rVV10": 0.27, "rev-vdW-DF2": 0.35, "RPBE": -0.18}, {"member": "a single C vacancy", "r²SCAN+rVV10": 7.02, "HSE06+rVV10": 7.19, "rev-vdW-DF2": 7.6, "RPBE": 6.66}, {"member": "a single C vacancy whose 3 rim atoms are replaced by N", "r²SCAN+rVV10": 4.02, "HSE06+rVV10": 3.95, "rev-vdW-DF2": 4.75, "RPBE": 3.64}, {"member": "a divacancy", "r²SCAN+rVV10": 6.78, "HSE06+rVV10": 6.85, "rev-vdW-DF2": 6.83, "RPBE": 5.63}, {"member": "a divacancy rebuilt as three pentagons and three heptagons", "note": "The program couldn't confirm that the top is a first-order saddle.", "r²SCAN+rVV10": 1.95, "rev-vdW-DF2": 2.41, "RPBE": 1.56}, {"member": "a divacancy whose 4 rim atoms are replaced by N", "r²SCAN+rVV10": 6.22, "HSE06+rVV10": 6.27, "rev-vdW-DF2": 6.54, "RPBE": 5.28}, {"member": "a divacancy whose 4 rim atoms are replaced by N and O in turn", "note": "In r²SCAN+rVV10 a minimum with an atom of the sheet out of its place lies 1.56 eV deeper. In its deepest minimum the guest has opened a bond of the sheet, and pushed one O 1.5 Å from its site. That minimum still counts, as each atom keeps at least half of its bonds.", "r²SCAN+rVV10": 4.04, "HSE06+rVV10": 3.81, "rev-vdW-DF2": 4.6, "RPBE": 3.44}, {"member": "a divacancy whose 4 rim atoms are replaced by O", "note": "In r²SCAN+rVV10 a minimum with an atom of the sheet out of its place lies 1.92 eV deeper. In its deepest minimum the guest has opened a bond of the sheet, and pushed one O 1.5 Å from its site. That minimum still counts, as each atom keeps at least half of its bonds.", "r²SCAN+rVV10": 1.79, "HSE06+rVV10": 1.47, "rev-vdW-DF2": 2.29, "RPBE": 1.26}, {"member": "a divacancy whose 4 rim atoms each carry one H", "note": "In r²SCAN+rVV10 a minimum with an atom of the sheet out of its place lies 0.56 eV deeper.", "r²SCAN+rVV10": 1.69, "HSE06+rVV10": 1.6, "rev-vdW-DF2": 2.42, "RPBE": 1.39}, {"member": "a trivacancy", "note": "The finer k-mesh moved r²SCAN+rVV10's barrier from 0.22 to 0.27 eV, so it probably depends on the cell's size too.", "r²SCAN+rVV10": 7.75, "HSE06+rVV10": 7.84, "rev-vdW-DF2": 8.18, "RPBE": 6.83}, {"member": "a four-atom hole (one C and its three neighbours)", "r²SCAN+rVV10": 4.92, "HSE06+rVV10": 5.03, "rev-vdW-DF2": 5.0, "RPBE": 3.64}, {"member": "a four-atom hole (one C and its three neighbours) whose 6 rim atoms each carry one H", "note": "In r²SCAN+rVV10 a minimum with an atom of the sheet out of its place lies 0.23 eV deeper. The finer k-mesh moved r²SCAN+rVV10's barrier from 0.36 to 0.31 eV, so it probably depends on the cell's size too.", "r²SCAN+rVV10": 1.55, "HSE06+rVV10": 1.66, "rev-vdW-DF2": 2.0, "RPBE": 1.17}, {"member": "a six-atom hole (one ring)", "r²SCAN+rVV10": 7.34, "HSE06+rVV10": 7.47, "rev-vdW-DF2": 8.7, "RPBE": 7.82}, {"member": "a six-atom hole (one ring) whose 6 rim atoms are replaced by N", "r²SCAN+rVV10": 5.09, "HSE06+rVV10": 4.95, "rev-vdW-DF2": 5.35, "RPBE": 4.47}, {"member": "a six-atom hole (one ring) whose 6 rim atoms are replaced by O", "r²SCAN+rVV10": 1.99, "HSE06+rVV10": 1.67, "rev-vdW-DF2": 2.47, "RPBE": 1.52}, {"member": "a six-atom hole (one ring) whose 6 rim atoms each carry one F", "note": "In r²SCAN+rVV10 a minimum with an atom of the sheet out of its place lies 5.34 eV deeper.", "r²SCAN+rVV10": 0.64, "HSE06+rVV10": 0.67, "rev-vdW-DF2": 0.96, "RPBE": 0.22}, {"member": "a six-atom hole (one ring) whose 6 rim atoms each carry one H", "note": "In r²SCAN+rVV10 a minimum with an atom of the sheet out of its place lies 0.59 eV deeper.", "r²SCAN+rVV10": 0.56, "HSE06+rVV10": 0.59, "rev-vdW-DF2": 0.92, "RPBE": 0.24}]}]}